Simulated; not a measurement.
{"formula": "Zr3AlCN", "space_group": "P-3m1", "property": "relaxed structure and formation energy", "method": {"name": "r²SCAN", "program": "dft", "known_error": "On alloys and other crystals with few anions or none in our tests, it missed measured formation enthalpies by 0.05 eV per atom and volumes by 1.5% on average. Its competing phases and elements may have used any of our builds. Put on one zero, their energies agreed within 0.13 meV per atom in nine of ten, but about one magnetic run in fifty ended in another state."}, "notes": ["A learned potential took the relaxation's first steps, and DFT finished it. No distortion of lower symmetry was looked for, except any that an order of spins or orbitals brings, so the crystal may be unstable against one.", "The hull is built from a list of measured and predicted phases of these elements, in the same method. Most of those were relaxed by a learned potential and then loosely by DFT, which in a few left the potential's cell as it was.", "In our tests the cohesive energies of 22 transition metals missed by 0.4 eV per atom on average, and a compound carries its elements' errors in proportion.", "The states at the Fermi level are averaged over about 0.1 eV.", "A label such as Zr1 counts that element's sites, in the structure's order.", "The formation energy is relative to ω-Zr (lower in r²SCAN than its usual form), fcc Al, graphite and N₂ molecules.", "Our list of phases has no other structure of this formula, so none was compared."], "structure": {"cell": {"a": 3.293, "c": 19.761}, "sites": [["Zr", "1a", 0, 0, 0], ["Zr", "1b", 0, 0, 0.5], ["Zr", "2d", "1/3", "2/3", 0.1304], ["Zr", "2d", "1/3", "2/3", 0.3676], ["Al", "2c", 0, 0, 0.2468], ["C", "2d", "1/3", "2/3", 0.5718], ["N", "2d", "1/3", "2/3", 0.9343]], "relaxed_in": "r²SCAN", "before_relaxation": {"source": "a calculated one from the Open Quantum Materials Database", "space_group": "P-3m1", "cell": {"a": 3.302, "c": 19.733}, "sites": [["Zr", "1a", 0, 0, 0], ["Zr", "1b", 0, 0, 0.5], ["Zr", "2d", "1/3", "2/3", 0.1316], ["Zr", "2d", "1/3", "2/3", 0.3669], ["Al", "2c", 0, 0, 0.2474], ["C", "2d", "1/3", "2/3", 0.572], ["N", "2d", "1/3", "2/3", 0.9326]]}}, "values": {"formation_energy_eV_per_atom": -1.137, "energy_above_hull_meV_per_atom": 74, "cohesive_energy_eV_per_atom": 6.65, "band_gap_eV": 0.0, "states_at_fermi_level_per_eV_per_atom": 0.38, "unenhanced_sommerfeld_coefficient_mJ_per_K2_per_mol_of_atoms": 0.89, "density_g_per_cm3": 5.85, "volume_Å3_per_atom": 15.46, "magnetic_order": "none", "dimensions_of_bonding": 3, "is_polar": false, "nearest_neighbours_Å": {"Zr–C": 2.25, "Zr–N": 2.29, "Zr–Al": 2.98}, "neighbours": {"Zr1": "6 N at 2.30 Å and 12 Zr (6 at 3.20 and 6 at 3.29 Å) [ZrN₆ octahedron]", "Zr2": "6 C at 2.37 Å and 12 Zr (6 at 3.23 and 6 at 3.29 Å) [ZrC₆ octahedron]", "Zr3": "3 N at 2.29 Å, 3 Al at 2.98 Å and 9 Zr (3 at 3.20 and 6 at 3.29 Å)", "Zr4": "3 C at 2.25 Å, 3 Al at 3.05 Å and 9 Zr (3 at 3.23 and 6 at 3.29 Å)", "Al": "6 Zr (3 at 2.98 and 3 at 3.05 Å) and 6 Al at 3.29 Å [anticuboctahedron]", "C": "6 Zr (3 at 2.25 and 3 at 2.37 Å) [CZr₆ octahedron, angles 88 to 94°]", "N": "6 Zr (3 at 2.29 and 3 at 2.30 Å) [NZr₆ octahedron]"}, "lowest_mixture_of_other_formulas": [{"formula": "Zr6C3N2", "space_group": "C2/m", "share_of_atoms": 0.524, "formation_energy_eV_per_atom": -1.358, "structure_is_by_analogy": true}, {"formula": "ZrAl2", "space_group": "P6_3/mmc", "share_of_atoms": 0.214, "formation_energy_eV_per_atom": -0.607, "structure_is_from": "the Materials Project"}, {"formula": "Zr3CN2", "space_group": "Immm", "share_of_atoms": 0.143, "formation_energy_eV_per_atom": -1.675, "structure_is_from": "Alexandria"}, {"formula": "Zr3AlN", "space_group": "Cmcm", "share_of_atoms": 0.119, "formation_energy_eV_per_atom": -1.095, "structure_is_from": "the Materials Project"}], "energy_above_that_mixture_meV_per_atom": 74}, "notes_on_the_results": {"notes": ["Through its 0 to 6 C and 0 to 6 N, each Zr shares edges with 3 to 12 Zr, and corners with 6 to 9 Zr (Zr–N/C–Zr 92 to 180°). That count leaves out Al.", "No lower state came from starting with parallel or opposed spins."]}, "run_times": {"relaxation_and_ground_state": ["The learned potential PET-MAD, first guess at the structure, which DFT may not use (12 atoms): 14 s on 4 vCPUs (AMD EPYC).", "r²SCAN single point, 10 runs (12 atoms): from 10 s (242 k-points, light settings) to 31 s (225 k-points, spin-polarised, light settings) on 4 vCPUs (Intel Xeon), summing to 3.1 min.", "r²SCAN single point, 3 runs (24 atoms, spin-polarised, light settings): from 16 s (121 k-points) to 46 s (108 k-points) on 16 vCPUs (Intel Xeon), summing to 99 s.", "r²SCAN relaxation (12 atoms, 242 k-points, 5 steps): 14 s on 16 vCPUs (Intel Xeon).", "r²SCAN single point with band energies (12 atoms, 288 k-points, bands at 172 k-points): 10 s on 16 vCPUs (Intel Xeon).", "Together these used 46 vCPU-minutes."]}}